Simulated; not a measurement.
{"material": "amorphous SiO₂/largely crystalline HfO₂ with an oxide layer of 75% Eu and 25% Rb", "family": "dipole layers between amorphous silica and largely crystalline hafnia", "design": {"dopant": "Rb", "codopant": "Eu", "share": 75}, "added_cations_1e14_per_cm2": {"Eu": 5.44, "Rb": 1.81}, "method": "Learned potentials made this structure. NEP89 quenched the two films, and PET-MAD relaxed them, and then, with every mass set to 25 u, melted the middle of the stack at 5000 K, held it at 3200 K for 4.5 ps, cooled it to 1400 K in 9 ps and then to 100 K, and relaxed it. r²SCAN in VASP at 420 eV (PAW, Γ point, dipole correction) then relaxed it for up to 12 steps, towards 0.12 eV/Å. Atoms tagged 0 stayed where the potentials put them, and those tagged 2 moved as one body. A threshold shift is the vacuum step of a blank, which is the same stack with a layer of HfO₂, less this stack's. The learned potential is poor for open 4f shells, so it melted Y in place of Eu, and only the DFT relaxation tells the two apart. There Eu is trivalent, with its 4f electrons held in the core, so their levels are left out of the gap. Our DFT code has no PAW file of Eu, Gd or Yb with 4f in the core, so VASP calculated these cells. The undoped ones are our DFT code's.", "check_against_measurements": "This method missed its check: for six elements, differences between mean shifts were 0.32 V off, where 0.25 was allowed and predicting no change gives 0.44. That supports a large change's direction, and not its size. The other quantities are unchecked. No measured shift was compared for Eu. No measured shift was compared for Rb.", "limits": "There is no silicon channel, gate metal or fixed charge, and the layer was put at the interface by hand. The potentials have no explicit long-range electrostatics. PET-MAD's energies favour large dipoles more than r²SCAN's do, so it probably exaggerates differences between layers. The slab's free faces can set its gap. The melt's height is fixed by an assumed volume for each oxide, which the added thickness mostly repeats.", "note": "This is one small glass. Its step scatters from glass to glass by 0.6 to 1.2 V, depending on the layer, so only the mean of many is a prediction. A state's shares are of its weight inside VASP's PAW spheres, and another division would give other shares.", "zero_of_the_shifts": "The blank only adds HfO₂ to HfO₂, which should shift nothing, yet its vacuum step lies 0.26 ± 0.05 V from that of the stack with no layer, for an unknown cause. So the zero of these shifts is unsure by about that much, and those from the blank were mostly more negative than the measured ones.", "threshold_shift_of_all_cells_V": {"mean": -0.809, "standard_error": 0.083, "cells": 127, "mean_from_the_stack_with_no_layer": -0.547}, "r2SCAN": {"vacuum_step_hafnia_less_silica_eV": -1.424, "slab_gap_eV": 3.977, "highest_filled_state_shares": {"Si": 0.0, "O": 0.8, "Hf": 0.0, "Eu": 0.2, "Rb": 0.0}, "lowest_empty_state_shares": {"Si": 0.0, "O": 0.18, "Hf": 0.78, "Eu": 0.02, "Rb": 0.02}, "threshold_shift_V": -0.049, "largest_force_left_eV_per_angstrom": 0.393, "dopants": {"Eu": {"effective_coordination_number": 4.8, "oxygen_bond_angstrom": 2.284, "share_of_its_oxygens_on_Si": 0.5, "share_of_its_oxygens_on_Hf": 0.5}, "Rb": {"effective_coordination_number": 5.29, "oxygen_bond_angstrom": 2.841, "share_of_its_oxygens_on_Si": 0.3, "share_of_its_oxygens_on_Hf": 0.8}}, "Si_O_Si_bridges": 42, "oxygens_on_one_Si": 12, "O_O_bonds": 0}, "structure_from_the_learned_potentials": {"cell_angstrom": [10.5, 10.5, 29.0], "elements": "Si Si O O O O O Si O O Si O O O Si O O O Si O O Si Si O O O O Si O O O O Si O Si O Si O Si O O O O O Si O Si Si Si O O Si Si O O O O O O Si O O O O O Si O Si Si O Si O O O O Hf O Hf Hf Hf O O O O O O Hf Hf Hf O O O Hf Hf Hf O O O O O Hf O O O O Hf Hf O O Hf O Hf O O O Hf Hf O O O Hf Hf O O Hf O Hf Hf O Hf O Hf O O O O O O O O O O O O Eu O Rb Eu Eu Eu O Eu O O Rb O O O O O O Eu", "tags": "000111010100000011001001000110110001111011011111100000000101101100010110222122122112112112122112112122221111222212121212121111222122111111112222111111111111111111", "positions_angstrom": [[7.484, 8.54, 6.018], [7.099, 0.85, 6.007], [1.597, 6.34, 5.676], [8.346, 0.7, 11.372], [7.303, 5.052, 12.006], [9.697, 0.871, 13.692], [4.735, 9.194, 8.685], [6.796, 0.868, 10.901], [6.748, 2.186, 5.14], [10.268, 2.397, 11.542], [2.865, 2.581, 6.143], [6.34, 3.605, 7.251], [8.898, 7.745, 6.065], [1.711, 3.65, 5.706], [1.023, 4.974, 6.317], [5.766, 0.5, 6.906], [6.508, 4.764, 14.441], [8.657, 6.442, 10.172], [5.43, 6.338, 5.782], [4.28, 2.982, 5.503], [4.608, 9.317, 13.847], [6.027, 9.98, 8.157], [9.657, 0.68, 7.837], [9.036, 3.924, 10.038], [5.428, 6.012, 7.397], [2.886, 7.628, 7.633], [1.308, 4.886, 7.919], [4.497, 7.652, 13.883], [5.969, 10.335, 11.882], [9.919, 5.189, 6.126], [6.688, 0.266, 9.394], [5.576, 6.821, 12.939], [6.574, 5.019, 8.034], [10.076, 2.051, 8.631], [5.82, 3.424, 5.71], [1.411, 3.228, 9.846], [9.794, 0.937, 12.092], [6.863, 10.183, 14.511], [6.899, 5.92, 13.358], [6.456, 7.503, 5.352], [6.155, 2.32, 11.051], [0.729, 5.786, 10.532], [7.07, 8.876, 7.566], [5.028, 7.341, 15.389], [7.995, 5.042, 10.514], [6.578, 4.873, 9.648], [9.348, 6.872, 14.97], [5.695, 0.005, 13.444], [0.563, 9.508, 10.143], [3.097, 2.569, 7.742], [2.08, 8.963, 5.547], [1.762, 10.338, 6.377], [2.645, 7.499, 6.028], [8.332, 1.097, 7.027], [2.472, 10.2, 7.821], [7.482, 9.965, 5.206], [10.321, 6.966, 8.076], [2.159, 9.019, 9.883], [4.007, 6.961, 5.339], [10.224, 6.76, 9.755], [5.23, 1.5, 13.9], [2.395, 1.121, 5.622], [10.017, 10.061, 8.992], [3.663, 4.478, 9.39], [0.201, 0.15, 6.706], [9.241, 6.435, 6.955], [7.943, 5.784, 7.646], [10.333, 2.905, 9.994], [3.154, 8.936, 8.555], [10.378, 8.138, 10.578], [2.389, 3.829, 8.691], [5.884, 4.93, 5.054], [5.572, 4.142, 21.93], [5.575, 7.643, 21.923], [8.1, 0.649, 22.124], [10.472, 7.61, 19.814], [8.097, 7.647, 22.121], [4.316, 0.642, 23.507], [8.191, 9.61, 18.625], [9.566, 4.145, 23.519], [2.846, 7.639, 22.114], [6.512, 5.867, 20.307], [3.827, 7.354, 18.762], [0.325, 0.655, 21.925], [9.56, 9.48, 20.189], [9.345, 2.313, 19.878], [4.317, 4.14, 23.512], [7.926, 2.492, 18.372], [2.951, 9.12, 18.587], [5.606, 2.394, 23.887], [9.61, 0.512, 17.942], [0.322, 4.143, 21.936], [9.566, 7.646, 23.508], [8.133, 5.881, 18.219], [0.039, 4.025, 19.769], [3.166, 2.388, 23.941], [1.562, 9.658, 19.98], [1.239, 4.197, 18.21], [0.358, 9.397, 23.87], [6.332, 7.004, 17.978], [1.734, 9.393, 22.402], [0.324, 7.641, 21.925], [2.85, 0.646, 22.116], [3.167, 9.39, 23.928], [1.247, 7.601, 18.178], [0.128, 0.727, 19.866], [5.427, 3.944, 19.852], [4.099, 4.835, 18.665], [8.416, 5.9, 23.94], [9.569, 0.646, 23.51], [5.577, 0.653, 21.928], [1.73, 2.393, 22.415], [7.503, 9.28, 16.798], [5.605, 9.394, 23.874], [4.474, 10.433, 17.972], [6.982, 5.895, 22.412], [5.325, 0.598, 19.769], [8.097, 4.146, 22.133], [2.79, 5.925, 16.465], [3.167, 5.895, 23.938], [5.543, 7.634, 19.809], [6.984, 9.397, 22.411], [4.306, 2.274, 19.716], [9.187, 4.073, 18.111], [6.243, 2.824, 15.033], [6.819, 2.487, 20.26], [4.315, 7.64, 23.502], [1.73, 5.89, 22.415], [8.419, 9.396, 23.939], [2.364, 5.792, 18.441], [0.356, 5.897, 23.886], [6.982, 2.396, 22.417], [4.888, 3.385, 16.172], [8.964, 7.741, 18.453], [4.28, 9.359, 20.194], [2.866, 9.159, 16.539], [1.453, 5.93, 20.299], [8.113, 6.85, 13.864], [9.423, 5.825, 19.9], [9.917, 8.379, 15.307], [8.418, 2.395, 23.946], [5.606, 5.894, 23.879], [0.358, 2.392, 23.889], [2.846, 4.142, 22.13], [8.811, 10.406, 15.455], [0.45, 10.457, 11.449], [2.862, 2.167, 17.394], [1.694, 5.84, 12.455], [1.678, 7.628, 15.681], [5.015, 5.523, 16.708], [6.904, 0.73, 18.492], [5.428, 9.338, 16.262], [7.737, 2.154, 16.187], [1.36, 2.328, 20.259], [10.372, 3.674, 15.684], [0.205, 6.148, 14.335], [3.286, 4.572, 12.424], [6.67, 4.173, 18.178], [6.815, 9.227, 20.149], [8.79, 6.068, 16.28], [2.927, 7.334, 13.68], [4.801, 4.025, 11.083]]}, "structure_after_r2SCAN": {"cell_angstrom": [10.5, 10.5, 29.0], "elements": "Si Si O O O O O Si O O Si O O O Si O O O Si O O Si Si O O O O Si O O O O Si O Si O Si O Si O O O O O Si O Si Si Si O O Si Si O O O O O O Si O O O O O Si O Si Si O Si O O O O Hf O Hf Hf Hf O O O O O O Hf Hf Hf O O O Hf Hf Hf O O O O O Hf O O O O Hf Hf O O Hf O Hf O O O Hf Hf O O O Hf Hf O O Hf O Hf Hf O Hf O Hf O O O O O O O O O O O O Eu O Rb Eu Eu Eu O Eu O O Rb O O O O O O Eu", "tags": "000111010100000011001001000110110001111011011111100000000101101100010110222122122112112112122112112122221111222212121212121111222122111111112222111111111111111111", "positions_angstrom": [[7.484, 8.54, 6.018], [7.099, 0.85, 6.007], [1.597, 6.34, 5.676], [8.388, 0.542, 11.361], [7.568, 4.533, 11.921], [9.771, 0.617, 13.638], [4.735, 9.194, 8.685], [6.829, 0.618, 10.92], [6.748, 2.186, 5.14], [10.198, 2.389, 11.552], [2.865, 2.581, 6.143], [6.34, 3.605, 7.251], [8.898, 7.745, 6.065], [1.711, 3.65, 5.706], [1.023, 4.974, 6.317], [5.766, 0.5, 6.906], [6.487, 3.898, 14.216], [8.626, 6.413, 10.218], [5.43, 6.338, 5.782], [4.28, 2.982, 5.503], [4.683, 8.355, 13.308], [6.027, 9.98, 8.157], [9.657, 0.68, 7.837], [9.117, 3.928, 9.852], [5.428, 6.012, 7.397], [2.886, 7.628, 7.633], [1.308, 4.886, 7.919], [4.404, 6.752, 13.524], [6.052, 9.811, 11.563], [9.919, 5.189, 6.126], [6.722, 0.351, 9.321], [5.478, 5.802, 12.652], [6.574, 5.019, 8.034], [10.076, 2.051, 8.631], [5.82, 3.424, 5.71], [1.415, 3.224, 9.898], [9.832, 0.845, 12.058], [6.997, 9.241, 14.044], [6.9, 5.141, 13.264], [6.456, 7.503, 5.352], [6.14, 1.974, 11.426], [0.691, 5.732, 10.46], [7.07, 8.876, 7.566], [4.873, 6.523, 15.061], [8.049, 4.947, 10.435], [6.606, 4.807, 9.632], [9.274, 6.013, 14.826], [5.73, -0.894, 13.114], [0.572, 9.478, 10.099], [3.097, 2.569, 7.742], [2.08, 8.963, 5.547], [1.762, 10.338, 6.377], [2.645, 7.499, 6.028], [8.332, 1.097, 7.027], [2.472, 10.2, 7.821], [7.482, 9.965, 5.206], [10.321, 6.966, 8.076], [2.153, 8.99, 9.858], [4.007, 6.961, 5.339], [10.193, 6.748, 9.758], [5.114, 0.386, 13.924], [2.395, 1.121, 5.622], [10.005, 10.052, 8.973], [3.632, 4.481, 9.481], [0.201, 0.15, 6.706], [9.241, 6.435, 6.955], [7.943, 5.784, 7.646], [10.336, 2.872, 9.976], [3.154, 8.936, 8.555], [10.334, 8.143, 10.541], [2.396, 3.836, 8.711], [5.884, 4.93, 5.054], [5.546, 3.04, 21.54], [5.549, 6.54, 21.533], [8.074, -0.454, 21.734], [10.48, 6.559, 19.453], [8.071, 6.544, 21.731], [4.29, -0.46, 23.117], [8.165, 8.508, 18.249], [9.54, 3.042, 23.129], [2.82, 6.537, 21.724], [6.552, 4.795, 19.926], [3.863, 6.35, 18.211], [0.299, -0.447, 21.535], [9.523, 8.432, 19.802], [9.328, 1.21, 19.526], [4.291, 3.038, 23.122], [7.892, 1.418, 18.033], [2.917, 8.081, 18.245], [5.58, 1.292, 23.497], [9.56, -0.546, 17.566], [0.295, 3.04, 21.546], [9.54, 6.543, 23.118], [8.119, 4.788, 17.997], [0.042, 2.923, 19.399], [3.14, 1.286, 23.551], [1.517, 8.495, 19.678], [1.26, 3.116, 17.862], [0.331, 8.294, 23.48], [6.384, 5.977, 17.661], [1.708, 8.29, 22.012], [0.298, 6.539, 21.535], [2.824, -0.457, 21.726], [3.141, 8.288, 23.538], [1.256, 6.533, 17.829], [0.098, -0.356, 19.495], [5.404, 2.855, 19.479], [4.107, 3.88, 18.406], [8.39, 4.798, 23.55], [9.543, -0.456, 23.12], [5.55, -0.45, 21.538], [1.704, 1.29, 22.025], [7.54, 8.26, 16.382], [5.579, 8.291, 23.484], [4.429, 9.408, 17.653], [6.956, 4.792, 22.022], [5.31, -0.464, 19.399], [8.071, 3.043, 21.743], [2.73, 4.858, 16.104], [3.141, 4.793, 23.548], [5.503, 6.558, 19.421], [6.958, 8.294, 22.021], [4.3, 1.213, 19.282], [9.171, 2.984, 17.798], [6.216, 1.888, 14.703], [6.783, 1.369, 19.893], [4.288, 6.537, 23.112], [1.703, 4.787, 22.025], [8.392, 8.293, 23.549], [2.35, 4.729, 18.073], [0.33, 4.795, 23.496], [6.956, 1.294, 22.027], [4.895, 2.427, 15.85], [8.948, 6.654, 18.159], [4.262, 8.269, 19.823], [2.627, 8.393, 16.263], [1.478, 4.862, 19.928], [7.917, 6.199, 13.893], [9.47, 4.738, 19.57], [9.953, 7.479, 15.136], [8.392, 1.292, 23.556], [5.579, 4.791, 23.489], [0.332, 1.29, 23.499], [2.82, 3.039, 21.74], [8.895, 9.579, 15.162], [0.535, 10.498, 11.348], [2.837, 1.075, 16.842], [1.513, 4.801, 12.265], [1.672, 6.694, 15.365], [4.999, 4.614, 16.366], [6.881, -0.365, 18.109], [5.481, 8.567, 15.875], [7.64, 1.16, 15.885], [1.341, 1.215, 19.882], [10.449, 2.799, 15.358], [0.029, 5.266, 14.038], [3.217, 3.585, 12.476], [6.665, 3.102, 17.866], [6.788, 8.124, 19.76], [8.8, 5.075, 16.063], [2.848, 6.441, 13.291], [4.837, 3.754, 11.166]]}, "run_times": ["melt and quench of 2 cells with the learned potential PET-MAD, 64 runs (162 atoms): 2,958 to 5,435 s each on 4 vCPUs (AMD EPYC, Intel Xeon).", "r²SCAN relaxation in VASP, 127 runs (162 atoms): 1,085 to 6,194 s each on 16 vCPUs (AMD EPYC, Intel Xeon).", "HSE06 single point in VASP, 4 runs (162 atoms): 1,265 to 1,934 s each on 16 vCPUs (AMD EPYC, Intel Xeon)."]}